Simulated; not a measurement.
{"formula": "Ti3Au4Al2", "space_group": "P-3m1", "property": "magnetic moments under pressure", "method": {"name": "r²SCAN, from cells of slightly less and more volume with the shape and atoms relaxed, at 0 K", "program": "dft", "known_error": "In our tests of r²SCAN on three strongly magnetic metals, the net moment's fall with pressure was within 12% of the measured one in two of them, but three times too small in YFe₂, and in 29 crystals whose d ln m/d ln V was 1 or more, another meta-GGA found no magnetic order in half, and typically differed by a factor of two in the rest."}, "notes": ["The values leave out spin–orbit coupling.", "The remaining notes are on the crystal's structure and ground state.", "r²SCAN can give a metal moments that are too large, or that the real one lacks, and can choose the wrong order."], "values": {"log_moment_slope_with_log_volume": 1.24, "hydrostatic_bulk_modulus_GPa": 144}, "structure": {"cell": {"a": 4.523, "c": 8.435}, "sites": [["Ti", "1a", 0, 0, 0], ["Ti", "2d", "1/3", "2/3", 0.4309], ["Au", "2c", 0, 0, 0.3325], ["Au", "2d", "1/3", "2/3", 0.0963], ["Al", "2d", "1/3", "2/3", 0.7697]], "relaxed_in": "r²SCAN", "starting_structure": "a calculated one from the Alexandria database"}, "ground_state": {"method": "r²SCAN", "program": "dft", "energy_above_hull_meV_per_atom": 85, "magnetic_order": "ferromagnetic"}, "notes_on_the_results": {"notes": ["With 2% less and more volume (steps of 0.02 in ln V), and the shape and atoms relaxed, in the same magnetic order, the pressure changes by +3.02 and −2.75 GPa, which is a bulk modulus of 144 GPa. Each 1% of volume changes a by 0.34% and c by 0.31%.", "The integral of the spin density's size, which is 0.29 μB per atom, changes by −2.33% when squeezed and by +2.65% when stretched, so d ln m/d ln V is 1.24. The net moment changes by −0.008 and +0.009 μB per formula unit."]}, "run_times": {"this_property": ["r²SCAN relaxation in a fixed cell, 7 runs (9 atoms, 726 k-points, spin-polarised): from 28 s (3 steps) to 46 s (5 steps) on 16 vCPUs (Intel Xeon), summing to 4.5 min."]}}